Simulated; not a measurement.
{"formula": "MgCdTe2", "space_group": "Cm", "property": "surface energy and band edges", "of": {"face": "(0 0 1)", "terminations": ["Te, with Cd at 0.47 Å, Te at 1.97 Å and Mg at 2.42 Å beneath it as cut", "Cd, with Te at 0.50 Å and Mg at 1.93 Å beneath it as cut"]}, "method": {"name": "r²SCAN+rVV10 on a slab", "program": "dft"}, "notes": ["The cut breaks 8.6 Cd–Te (2.82 Å) bonds per nm², for the two new faces together.", "The slab's two sides differ, so its energy and stress are their means, and any pair of numbers is in the order of the terminations.", "The slab is bare and stoichiometric. A learned potential (PET-OMat) chose its cut.", "The values leave out spin–orbit coupling.", "The remaining notes are on the crystal's structure and ground state.", "The gap in r²SCAN+rVV10 is typically 20 to 30% too narrow, by our tests.", "With spin–orbit coupling a gap in r²SCAN+rVV10 is usually too narrow, so it needn't be nearer the real one than the gap without."], "caution": "Some of these results are doubtful; see the notes after them.", "values": {"mean_surface_energy_J_per_m2": null, "ionisation_energy_eV": null, "electron_affinity_eV": null}, "structure": {"cell": {"a": 15.197, "b": 4.586, "c": 7.92, "beta": 100.07}, "sites": [["Mg", "2a", 0, 0, 0], ["Mg", "2a", 0.2507, 0, 0.7508], ["Cd", "2a", 0.5011, 0, 0.5003], ["Cd", "2a", 0.7504, 0, 0.2471], ["Te", "2a", 0.065, 0, 0.6922], ["Te", "2a", 0.3123, 0, 0.4398], ["Te", "2a", 0.5613, 0, 0.1826], ["Te", "2a", 0.814, 0, 0.9322]], "relaxed_in": "r²SCAN+rVV10", "starting_structure": "a calculated one from the Alexandria database", "slab": {"atoms": 48, "thickness_A": 23.4, "surface_cell": {"a": 7.94, "b": 9.17, "gamma": 73.2}}}, "ground_state": {"method": "r²SCAN+rVV10", "program": "dft", "energy_above_hull_meV_per_atom": 2, "magnetic_order": "none"}, "notes_on_the_results": {"notes": ["As cut, the slab has an electric field inside, from a polar cut or from charge that passes between its sides, and it wasn't relaxed. Another termination of this face needn't have one. Such a field tilts a slab's levels, and makes its energy depend on its thickness. So its figures are unreliable, and none is given as a value."], "on_the_method": {"known_error": "None applies, since it gives no value."}}, "run_times": {"this_property": ["The learned potential PET-OMat, first guess at the structure, which DFT may not use (8 atoms): 11 s on 4 vCPUs (AMD EPYC).", "The learned potential PET-OMat, screening and relaxations of candidate slabs, 5 runs (at most 128 atoms): from 26 s (1 face) to 2.9 min (16 faces) on 16 vCPUs (Intel Xeon), summing to 5.5 min.", "r²SCAN+rVV10 relaxation in a fixed cell, 6 runs (cell with vacuum): from 39 s (40 atoms, 4 k-points, 4 steps) to 1.7 min (64 atoms, 6 k-points, 5 steps) on 16 vCPUs (AMD EPYC), summing to 7.0 min.", "r²SCAN+rVV10 single point, 25 runs: from 12 s (16 atoms, 36 k-points) to 3.1 min (48 atoms, 42 k-points, cell with vacuum) on 16 vCPUs (AMD EPYC), summing to 27 min.", "r²SCAN+rVV10 single point, 5 runs: from 15 s (8 atoms, 55 k-points) to 41 s (40 atoms, 2 k-points, cell with vacuum) on 4 vCPUs (AMD EPYC), summing to 1.9 min.", "r²SCAN+rVV10 single point with band energies, 3 runs (64 atoms, cell with vacuum): from 2.2 min (5 k-points, bands at 13 k-points) to 3.6 min (6 k-points, bands at 17 k-points) on 16 vCPUs (AMD EPYC), summing to 9.0 min.", "r²SCAN+rVV10 single point with band energies, 2 runs (8 atoms, 36 k-points, bands at 1 k-point): 11 s each on 4 vCPUs (AMD EPYC).", "HSE06 single point with band energies (8 atoms, 36 k-points, bands at 1 k-point): 15 s on 16 vCPUs (AMD EPYC).", "HSE06 single point, 3 runs (40 atoms, cell with vacuum): from 67 s (2 k-points) to 2.3 min (3 k-points) on 16 vCPUs (AMD EPYC), summing to 4.7 min.", "Together these used 14 vCPU-hours.", "These runs were for 8 cuts of its faces together."]}}